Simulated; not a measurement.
{"formula": "NaCaIrH6", "space_group": "F-43m", "property": "spin–orbit splittings at the band edges", "method": {"name": "r²SCAN with spin–orbit coupling", "program": "dft", "known_error": "In our tests on 11 semiconductors with no atom heavier than tellurium, r²SCAN's split-off energies were typically 5% under the measured ones (in Carrier and Wei, arXiv:cond-mat/0403409), while its gaps are usually too narrow, and its spin splittings have had only one test against measurement (Sakano et al., arXiv:1205.3005)."}, "notes": ["The bands, and so the gap, were made self-consistent with spin–orbit coupling, with no atom moved.", "The remaining notes are on the crystal's structure and ground state.", "The gap in r²SCAN is typically 20 to 30% too narrow, by our tests.", "With spin–orbit coupling a gap in r²SCAN is usually too narrow, so it needn't be nearer the real one than the gap without."], "values": {"r²SCAN_gap_without_the_coupling_eV": 3.83, "r²SCAN_gap_with_the_coupling_eV": 3.51, "valence_top_at": "W", "conduction_bottom_at": "X", "valence_split_off_energy_eV": 0.58, "valence_spin_splitting_meV": 42, "conduction_spin_splitting_meV": 0, "conduction_spin_splitting_coefficient_α_eV_Å": 0.15}, "structure": {"cell": {"a": 7.175}, "sites": [["Na", "4a", 0, 0, 0], ["Ca", "4b", 0.5, 0.5, 0.5], ["Ir", "4c", 0.25, 0.25, 0.25], ["H", "24g", 0.0177, 0.25, 0.25]], "relaxed_in": "r²SCAN", "starting_structure": "a calculated one from the Materials Project"}, "ground_state": {"method": "r²SCAN", "program": "dft", "energy_above_hull_meV_per_atom": 0, "magnetic_order": "none"}, "notes_on_the_results": {"notes": ["Without the coupling, the valence edge at W has three levels within 134 meV. With it, the second pair of levels there lies 590 meV lower than the first, and the third 621 meV lower. That fits one threefold level which the crystal field has split, with a split-off energy of 579 meV, though the levels' orbitals weren't examined. The coupling has the reverse of its sign in p orbitals, so papers often give this energy a minus sign.", "Without the coupling, the conduction edge isn't a threefold level that lies clear of the other bands, so it gets no split-off energy.", "Spins at the valence edge: the band's two branches lie 42 meV apart. The edge is a valley away from the k-points at which time reversal makes them meet, so it has no linear coefficient. Of such points the band comes nearest to the edge at X, 47 meV lower, near which its branches part by 2αk, with α of 0.07 eV Å across [1 0 0] and next to nothing along it.", "Spins at the conduction edge: the band's two branches lie within 1 meV of each other. Near X they part by 2αk, with a linear coefficient α of 0.15 eV Å across [1 0 0] and next to nothing along it. The spins turn the opposite way to k as k goes round the point, in Dresselhaus's pattern. Their component along any one axis makes up at most 50% of their squared length, with each direction of k weighted by its splitting squared. The points that are equivalent to it, or nearly, have other axes, and over them all the share is 33%. Rashba's pattern makes up 0% of the spins' squared length, with the same weights."]}, "run_times": {"this_property": ["r²SCAN+SOC single point with band energies (9 atoms, 5×5×5 k-mesh, with a search for the band edges over many further k-points): 10 s on 16 vCPUs (AMD EPYC)."]}}